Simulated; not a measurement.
{"formula": "NdOF", "space_group": "R-3m", "property": "large polarons", "method": {"name": "r²SCAN, by Fröhlich's model and Feynman's solution of it, from the band masses, the Born charges and the vibrations at Γ", "program": "our DFT code", "known_error": "In our tests on six simple semiconductors and halides, the electrons' coupling lay within 20% of the value that follows from measurements in five (listed by Devreese, arXiv:cond-mat/0004497) and was half of it in CuCl (whose measured phonon we took from memory), and holes, edges of d or f bands and compounds of Pb, Bi or Po weren't tested; none of those tests used our PAW files with 4f in the core."}, "notes": ["With 4f held in the core, the band edges are those of the other electrons, and the real crystal may have a 4f level between them.", "Masses are in electron masses, at the polar phonons' energy from each band edge, and α is the Fröhlich coupling. The model leaves out short-range forces, which can trap a carrier whatever its α.", "Here k is in the reciprocal vectors of the cell that is given.", "The remaining notes are on the crystal's structure and ground state.", "Nd is calculated as trivalent, with its 4f electrons held in the core, so their moment and levels are left out. Its PAW file is pslibrary's, regenerated with an added f projector that was set by agreement with VASP.", "The gap in r²SCAN is usually too narrow, but the 4f levels that are left out, above all Pr's and Tb's, can really lie inside a wide gap, and make the real one narrower still."], "caution": "Some of these results are doubtful; see the notes after them.", "structure": {"cell": {"a": 3.967, "c": 19.748}, "sites": [["Nd", "6c", 0, 0, 0.242], ["O", "6c", 0, 0, 0.1216], ["F", "6c", 0, 0, 0.3698]], "relaxed_in": "r²SCAN", "starting_structure": "a measured one from the Crystallography Open Database"}, "values": {"electron_frohlich_coupling": 4.28, "electron_polaron_binding_meV": 271, "electron_polaron_mass_m_e": null, "hole_frohlich_coupling": 6.4, "hole_polaron_binding_meV": null, "hole_polaron_mass_m_e": null, "mean_longitudinal_polar_phonon_meV": 60}, "ground_state": {"method": "r²SCAN", "program": "our DFT code", "energy_above_hull_meV_per_atom": 0, "magnetic_order_without_4f_moments": "none"}, "notes_on_the_results": {"notes": ["ε∞ is 3.37 and ε₀ is 12.4, and 1/ε∞ − 1/ε₀, as a mean over directions, is 0.216. The longitudinal polar modes that screen most lie between 38 and 69 meV.", "Electrons, at a point near k = (0.34, 0.34, 0): the conductivity mass is 1.2, and α uses ⟨√m⟩² = 1.7. Summed over the polar modes, α is 4.28, and with a mean phonon of 60 meV the length √(ħ/2mω) is 6.2 Å. The polaron is bound by 271 meV, and its mass is 8.5. With the band's anisotropy, the coupling is taken to add to the polaron's mass as α = 6.01 would in a round band. By direction and band, the masses run from about 0.77 to 26 or more, so one mass stands for them only roughly. The polaron's mass counts as no value, since at so strong a coupling it rises steeply with any error in α, and the carrier may trap itself.", "Holes, at a point near k = (0.33, 0.33, 0.5): the conductivity mass is 2.6, and α uses ⟨√m⟩² = 3.7. Summed over the polar modes, α is 6.40, and with a mean phonon of 60 meV the length √(ħ/2mω) is 4.2 Å. The polaron is bound by 431 meV, and its mass is 180. With the band's anisotropy, the coupling is taken to add to the polaron's mass as α = 9.10 would in a round band. By direction and band, the masses run from about 1.7 to 99 or more, so one mass stands for them only roughly. The polaron's binding and mass count as no value, since so strongly coupled a carrier may well trap itself and hop, which a large polaron's model doesn't describe."]}, "run_times": {"this_property": ["Our DFT code, r²SCAN DFPT Γ-point phonons, permittivity and Born charges with their ground state (6 atoms, 108 k-points): 82 s on 4 vCPUs (AMD EPYC).", "Our DFT code, r²SCAN single point with band energies, 4 runs (6 atoms, 108 k-points): from 5 s (bands at 1 k-point) to 9 s (bands at 197 k-points) on 4 vCPUs (AMD EPYC), summing to 27 s.", "Together these used 7.3 vCPU-minutes."]}}